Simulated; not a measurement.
{"formula": "CrV3S8", "space_group": "P-6m2", "property": "electric field gradients and quadrupole couplings", "method": {"name": "r²SCAN+rVV10", "program": "dft", "known_error": "In our tests on 74 crystals, none a known magnet or with a U, 83 quadrupole couplings lay typically 10% from the measured ones, but small ones can be far off, and in four salts with nearly degenerate d orbitals Fe's Mössbauer splittings were mostly 1.6 to 3 times too large."}, "notes": ["The gradients are for atoms at rest. Vzz is the tensor's principal value of largest size. A coupling is the size of eQVzz/h, for the isotope's tabulated quadrupole moment Q (Stone, IAEA, INDC(NDS)-0833, 2021). A site's number counts its element's sites in the structure's order.", "The gradients are those of the magnetic state, whose order, uneven filling of the orbitals or slight distortion can give a site a gradient or an asymmetry that the structure's symmetry forbids. Where it makes a site's atoms differ, the largest is given. An NQR line leaves out the hyperfine field of that order, which would split it.", "The remaining notes are on the crystal's structure and ground state.", "r²SCAN+rVV10 can give a metal moments that are too large, or that the real one lacks, and can choose the wrong order."], "caution": "Some of these results are doubtful; see the notes after them.", "values": {"sites": {"Cr": {"Vzz_1e21_V_per_m2": -5.48, "asymmetry": 0.0, "isotope": "53Cr", "quadrupole_coupling_size_MHz": 19.9, "highest_NQR_line_MHz": 9.94}, "V1": {"Vzz_1e21_V_per_m2": -5.75, "asymmetry": 0.0, "Vzz_axis": "along c", "isotope": "51V", "quadrupole_coupling_size_MHz": 7.23, "highest_NQR_line_MHz": 1.55}, "V2": {"Vzz_1e21_V_per_m2": -5.69, "asymmetry": 0.0, "Vzz_axis": "along c", "isotope": "51V", "quadrupole_coupling_size_MHz": 7.15, "highest_NQR_line_MHz": 1.53}, "S1": {"Vzz_1e21_V_per_m2": -5.22, "asymmetry": 0.0, "isotope": "33S", "quadrupole_coupling_size_MHz": 8.76, "highest_NQR_line_MHz": 4.38}, "S2": {"Vzz_1e21_V_per_m2": -6.43, "asymmetry": 0.0, "isotope": "33S", "quadrupole_coupling_size_MHz": 10.8, "highest_NQR_line_MHz": 5.4}, "S3": {"Vzz_1e21_V_per_m2": -4.99, "asymmetry": 0.0, "isotope": "33S", "quadrupole_coupling_size_MHz": 8.37, "highest_NQR_line_MHz": 4.18}, "S4": {"Vzz_1e21_V_per_m2": -5.12, "asymmetry": 0.0, "isotope": "33S", "quadrupole_coupling_size_MHz": 8.6, "highest_NQR_line_MHz": 4.3}}}, "structure": {"cell": {"a": 3.141, "c": 24.207}, "sites": [["Cr", "1a", 0, 0, 0], ["V", "1d", "1/3", "2/3", 0.5], ["V", "2g", 0, 0, 0.2484], ["S", "2g", 0, 0, 0.4385], ["S", "2h", "1/3", "2/3", 0.059], ["S", "2i", "2/3", "1/3", 0.187], ["S", "2i", "2/3", "1/3", 0.3099]], "relaxed_in": "r²SCAN+rVV10", "starting_structure": "a calculated one, made by putting other elements into a structure from the Materials Project or the Crystallography Open Database and relaxing it with the learned potential PET-OMat"}, "ground_state": {"method": "r²SCAN+rVV10", "program": "dft", "energy_above_hull_meV_per_atom": 76, "magnetic_order": "ferromagnetic", "kind_of_order_is_decided_in_this_method": false}, "notes_on_the_results": {"notes": ["By Löwdin's projections, V1's d orbitals hold 3.81 electrons, and dxy + dx²−y² − (dxz + dyz)/2 − dz² is −0.09, with z along the axis of Vzz; V2's d orbitals hold 3.81 electrons, and dxy + dx²−y² − (dxz + dyz)/2 − dz² is −0.09, with z along the axis of Vzz. These counts move charge from anions to cations, so they compare only between sites with like neighbours, and to about 0.03 electron. A positive imbalance makes Vzz more positive, but uneven p orbitals, which aren't counted, often outweigh it.", "At Cr, S1, S2, S3 and S4, a coarser mesh of k-points may change the gradient by up to a quarter, or by 0.04 × 10²¹ V/m² where it is small.", "The remaining notes are on the crystal's structure and ground state.", "The magnetic order is undecided, since the lowest states are too close to rank with confidence.", "The ground state's bands, in r²SCAN+rVV10, touch or overlap only slightly, and that functional can close a real gap."]}, "run_times": {"this_property": ["r²SCAN+rVV10 single point with electric field gradients, 2 runs (12 atoms, spin-polarised): 51 s (512 k-points) and 57 s (1,200 k-points) on 16 vCPUs (AMD EPYC).", "r²SCAN+rVV10 single point (12 atoms, 512 k-points, spin-polarised): 41 s on 16 vCPUs (AMD EPYC).", "Together these used 40 vCPU-minutes."]}}